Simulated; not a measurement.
{"formula": "PbSe", "space_group": "Cmcm", "property": "effective masses", "method": {"name": "r²SCAN+rVV10 without spin–orbit coupling or phonons, as the bare bands' conductivity masses, averaged over each edge's carriers at 300 K", "program": "The DFT code and BoltzTraP2 26.3.1", "known_error": "Without spin–orbit coupling, masses in compounds of Tl, Pb, Bi, Po or At can be far off, and in our tests on two lead chalcogenides were about four times the measured ones or more."}, "notes": ["The layers lie in the ac plane.", "A carrier's mass is the harmonic mean over directions.", "The distance to the next band is the least at one k-point, among the states within 0.1 eV of the edge.", "Spin–orbit coupling on its heavy atoms can change the masses markedly.", "Coordinates of k are in the reciprocal axes of the conventional cell.", "The remaining notes are on the crystal's structure and ground state.", "A real form can lie above another if it is made at high pressure or temperature. DFT can also misrank two forms, as r²SCAN puts rutile above anatase, and hcp Co above bcc.", "Without spin–orbit coupling, the gap in r²SCAN+rVV10 of a compound of Pb, Bi or Po can be far wider than the real one, as it is in PbTe and Bi₂Te₃.", "With spin–orbit coupling a gap in r²SCAN+rVV10 is usually too narrow, so it needn't be nearer the real one than the gap without."], "caution": "Some of these results are doubtful; see the notes after them.", "structure": {"cell": {"a": 4.276, "b": 11.997, "c": 4.432}, "sites": [["Pb", "4c", 0, 0.1284, 0.25], ["Se", "4c", 0, 0.3624, 0.25]], "relaxed_in": "r²SCAN+rVV10", "starting_structure": "a calculated one from the Materials Project"}, "values": {"electron_mass_mₑ": 0.21, "electron_masses_by_direction_mₑ": {"along b": 0.11, "along a": 0.43, "along c": 0.43}, "electron_mass_within_layers_mₑ": 0.43, "electron_density_of_states_mass_mₑ": 1.0, "effective_density_of_conduction_states_at_300_K_per_cm3": 2.5e+19, "conduction_bottom_at": "near k = (0.19, 1, 0)", "distance_to_the_next_conduction_band_eV": 0.42, "hole_mass_mₑ": 0.23, "hole_masses_by_direction_mₑ": {"along a": 0.15, "along c": 0.17, "along b": 2.6}, "hole_mass_within_layers_mₑ": 0.16, "hole_density_of_states_mass_mₑ": 0.81, "effective_density_of_valence_states_at_300_K_per_cm3": 1.8e+19, "valence_top_at": "near k = (0, 1, 0.38)", "distance_to_the_next_valence_band_eV": 0.12}, "measured": ["Measured on PbSe (Fm-3m): electron mass 0.07 m_e (300 K).", "Measured on PbSe (Fm-3m): electron mass 0.3 m_e (average weighted mass).", "Measured on PbSe (NaCl type, Fm-3m): electron mass 0.3 m_e (300 K, density-of-states).", "Measured on PbSe (Fm-3m): electron mass 0.3 m_e (density-of-states).", "Measured on PbSe (halite, Fm-3m): hole mass 0.34 m_e.", "Measured on PbSe (Fm-3m): hole mass 0.34 m_e (weighted average).", "Measured on PbSe (Fm-3m): hole mass 0.34 m_e (300 K)."], "ground_state": {"method": "r²SCAN+rVV10", "program": "dft", "energy_above_hull_meV_per_atom": 35, "magnetic_order": "none"}, "notes_on_the_results": {"notes": ["HSE06 puts the conduction bottom near k = (0, 1, 0.38), so the electrons' masses may differ from these.", "The remaining notes are on the crystal's structure and ground state.", "The crystal lies 35 meV per atom above another structure of this formula, a measured one (COD 9011360) in space group Fm-3m."]}, "run_times": {"this_property": ["r²SCAN+rVV10 single point with band energies, 6 runs (4 atoms, 72 k-points): from 12 s (bands at 1 k-point) to 35 s (bands at 320 k-points) on 4 vCPUs (Intel Xeon), summing to 2.1 min.", "BoltzTraP2, band interpolation and Boltzmann transport (4 atoms, 4 bands, 598 irreducible k-points): 7 s on 4 vCPUs (Intel Xeon).", "Together these used 9.1 vCPU-minutes."]}}